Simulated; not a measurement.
{"formula": "Cs3K2TlF6", "space_group": "C2/m", "property": "Bader charges", "method": {"name": "r²SCAN, with Bader's analysis of the density", "program": "our DFT code", "known_error": "In our tests on over 100 crystals, our DFT code's and VASP's mean charges of an element differed by 0.01 e in the median, and by about 0.3 e at most, in perchlorates, where our DFT code's match a calculation with all the electrons."}, "notes": ["A Bader charge is not an oxidation state: in a salt it's usually smaller, and in an alloy it also counts how the atoms share the space.", "Our own script averages the atoms' charges, and gives any maximum of the density on a bond between two like atoms of a non-metal or metalloid to those atoms.", "The values leave out spin–orbit coupling.", "The remaining notes are on the crystal's structure and ground state.", "Without spin–orbit coupling, the gap in r²SCAN of a halide of Tl or Pb is typically about 10% too narrow.", "With spin–orbit coupling a gap in r²SCAN is usually too narrow, so it needn't be nearer the real one than the gap without."], "values": {"mean_charges_e": {"Cs": 0.88, "K": 0.88, "Tl": 0.82, "F": -0.87}, "mean_basin_volumes_Å3": {"Cs": 34.0, "K": 20.5, "Tl": 29.7, "F": 17.7}}, "structure": {"cell": {"a": 17.597, "b": 4.029, "c": 8.091, "beta": 103.49}, "sites": [["Cs", "2a", 0, 0, 0], ["Cs", "4i", 0.3345, 0, 0.6666], ["K", "4i", 0.3319, 0, 0.1639], ["Tl", "2c", 0, 0, 0.5], ["F", "4i", 0.1639, 0, 0.6044], ["F", "4i", 0.1736, 0, 0.0678], ["F", "4i", 0.4907, 0, 0.2576]], "relaxed_in": "r²SCAN", "starting_structure": "a calculated one from the Alexandria database"}, "ground_state": {"method": "r²SCAN", "program": "our DFT code", "energy_above_hull_meV_per_atom": 32, "magnetic_order": "none"}, "run_times": {"this_property": ["Our DFT code, r²SCAN single point with Bader charges (12 atoms, 135 k-points): 45 s on 4 vCPUs (Intel Xeon)."]}}